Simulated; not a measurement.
{"formula": "Sc2MnGe2", "space_group": "C2/m", "property": "electric field gradients and quadrupole couplings", "method": {"name": "r²SCAN", "program": "dft", "known_error": "In our tests on 74 crystals, none a known magnet or with a U, 83 quadrupole couplings lay typically 10% from the measured ones, but small ones can be far off, and in four salts with nearly degenerate d orbitals Fe's Mössbauer splittings were mostly 1.6 to 3 times too large."}, "notes": ["The gradients are for atoms at rest. Vzz is the tensor's principal value of largest size. A coupling is the size of eQVzz/h, for the isotope's tabulated quadrupole moment Q (Stone, IAEA, INDC(NDS)-0833, 2021). A site's number counts its element's sites in the structure's order.", "The gradients are those of the magnetic state, whose order, uneven filling of the orbitals or slight distortion can give a site a gradient or an asymmetry that the structure's symmetry forbids. Where it makes a site's atoms differ, the largest is given. An NQR line leaves out the hyperfine field of that order, which would split it.", "The remaining notes are on the crystal's structure and ground state.", "r²SCAN can give a metal moments that are too large, or that the real one lacks, and can choose the wrong order."], "caution": "Some of these results are doubtful; see the notes after them.", "structure": {"cell": {"a": 10.419, "b": 4.074, "c": 9.642, "beta": 117.5}, "sites": [["Sc", "4i", 0.0075, 0, 0.1776], ["Sc", "4i", 0.1829, 0, 0.6055], ["Mn", "4i", 0.2799, 0, 0.136], ["Ge", "4i", 0.3623, 0, 0.9276], ["Ge", "4i", 0.4743, 0, 0.6165]], "relaxed_in": "r²SCAN", "starting_structure": "a calculated one from the Open Quantum Materials Database"}, "values": {"sites": {"Sc1": {"Vzz_1e21_V_per_m2": -0.94, "asymmetry": 0.5, "Vzz_axis": "towards a neighbouring Mn", "isotope": "45Sc", "quadrupole_coupling_size_MHz": 4.98, "highest_NQR_line_MHz": 1.04}, "Sc2": {"Vzz_1e21_V_per_m2": -2.01, "asymmetry": 0.39, "Vzz_axis": "towards a neighbouring Ge", "isotope": "45Sc", "quadrupole_coupling_size_MHz": 10.7, "highest_NQR_line_MHz": 2.25}, "Mn": {"Vzz_1e21_V_per_m2": -1.72, "asymmetry": 0.91, "isotope": "55Mn", "quadrupole_coupling_size_MHz": 13.7, "highest_NQR_line_MHz": 3.68}, "Ge1": {"Vzz_1e21_V_per_m2": 9.21, "asymmetry": 0.44, "isotope": "73Ge", "quadrupole_coupling_size_MHz": 43.7, "highest_NQR_line_MHz": 7.16}, "Ge2": {"Vzz_1e21_V_per_m2": 9.95, "asymmetry": 0.3, "isotope": "73Ge", "quadrupole_coupling_size_MHz": 47.1, "highest_NQR_line_MHz": 7.8}}}, "ground_state": {"method": "r²SCAN", "program": "dft", "energy_above_hull_meV_per_atom": 24, "magnetic_order": "antiferromagnetic"}, "notes_on_the_results": {"notes": ["At Mn, Ge1 and Ge2, a coarser mesh of k-points may change the gradient by up to a quarter, or by 0.04 × 10²¹ V/m² where it is small.", "Where the asymmetry is near 1, Vzz's sign and axis say little."]}, "run_times": {"this_property": ["r²SCAN single point with electric field gradients, 2 runs (10 atoms, spin-polarised): 2.6 min (1,080 k-points) and 4.6 min (2,400 k-points) on 16 vCPUs (AMD EPYC)."]}}